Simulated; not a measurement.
{"formula": "Si3N4", "space_group": "Fd-3m", "property": "relaxed structure and ground state", "method": {"name": "revPBE+D3", "program": "dft", "in_general": "The crystal is relaxed with density functional theory in a plane-wave PAW code, using revPBE+D3, with spin. That is revPBE, a GGA functional, with the D3(BJ) correction for dispersion forces. DFT starts from a learned potential's guess (PET-MAD or PET-OMat) where that lies near the starting structure, and from the starting structure too where the guess goes far. A few collinear magnetic orders are tried wherever a moment survives, and the relaxation keeps the starting symmetry unless such an order lowers it. All this is at 0 K, for perfectly ordered crystals, without zero-point energy, spin–orbit coupling or a Hubbard U."}, "values": {"volume_Å3_per_atom": 8.18, "density_g_per_cm3": 4.07, "formation_energy_eV_per_atom": -1.117, "band_gap_eV": 3.52, "least_direct_gap_eV": 3.55, "magnetic_order": "none"}, "structure": {"origin_choice": 2, "cell": {"a": 7.71}, "sites": [["Si", "8a", 0.125, 0.125, 0.125], ["Si", "16d", 0.5, 0.5, 0.5], ["N", "32e", 0.2572, 0.2572, 0.2572]], "relaxed_in": "revPBE+D3", "starting_structure": "a calculated one from the Open Quantum Materials Database", "before_relaxation": {"space_group": "Fd-3m", "origin_choice": 2, "cell": {"a": 7.747}, "sites": [["Si", "8a", 0.125, 0.125, 0.125], ["Si", "16d", 0.5, 0.5, 0.5], ["N", "32e", 0.2574, 0.2574, 0.2574]]}}, "notes_on_the_results": {"notes": ["Relaxed Si₃N₄: space group Fd-3m, 14 atoms in the primitive cell, 8.18 Å³ per atom, 4.07 g/cm³", "Neighbours: Si1 has 4 N at 1.77 Å [SiN₄ tetrahedron]. Si2 has 6 N at 1.87 Å [SiN₆ octahedron, angles 87 to 93°]. N has 4 Si (1 at 1.77 and 3 at 1.87 Å). The shortest Si–Si distance is 2.73 Å.", "Formation energy: −1.117 eV per atom, from Si (space group Fd-3m) and N₂ molecules.", "Magnetism: no moments survive from a start with parallel spins.", "Band gap (revPBE+D3): 3.52 eV, indirect, from a point near k = (0.33, 0.33, 0) to Γ. The least direct gap is 3.55 eV, at Γ. Here k is in the reciprocal axes of the conventional cell."]}, "run_times": {"this_calculation": ["revPBE+D3 single point, 2 runs (14 atoms): 3 s (5×5×5 k-mesh, spin-polarised) and 6 s (7×7×7 k-mesh) on 4 vCPUs (AMD EPYC).", "revPBE+D3 relaxation (14 atoms, 5×5×5 k-mesh, 5 steps): 4 s on 4 vCPUs (AMD EPYC).", "revPBE+D3 single point with band energies, 2 runs (14 atoms, 5×5×5 k-mesh): 4 s (bands at 11 k-points) and 7 s (bands at 33 k-points) on 4 vCPUs (AMD EPYC).", "s-dftd3, D3 dispersion energies at several volumes (14 atoms): 1 s on 4 vCPUs (AMD EPYC).", "Together these used 1.7 vCPU-minutes."]}}